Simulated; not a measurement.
{"formula": "CsGeB3O7", "space_group": "Pna2_1", "property": "an insulator's gap by GW with its levels iterated, and r²SCAN's screening held", "method": {"name": "evGW₀, starting from the crystal as relaxed in r²SCAN", "program": "VASP 6.6.1; our DFT code", "as_run": ["evGW₀, by VASP on top of our DFT code's G₀W₀, on the structure that r²SCAN relaxed in our DFT code, without spin–orbit coupling or phonons. The levels in G are iterated, while the orbitals and the screening stay r²SCAN's."], "by_quantity": ["band gap, least direct gap: evGW₀"], "in_general": "The quasiparticle levels are put back into the Green's function until they reproduce themselves, while the orbitals and the screening stay r²SCAN's. That suits s and p semiconductors, and fails where r²SCAN's bands are poor. Spin–orbit coupling and phonons are left out. On nine simple solids it missed measured gaps, with phonons' effect removed, by 0.1 eV on average and 0.4 at worst. Our DFT code calculates the first step and VASP the further cycles. Our own scripts extrapolate the first step in plane waves and k-points, add the cycles' change, and interpolate onto denser bands."}, "notes": ["evGW₀, by VASP on top of our DFT code's G₀W₀, on the structure that r²SCAN relaxed in our DFT code, without spin–orbit coupling or phonons. The levels in G are iterated, while the orbitals and the screening stay r²SCAN's."], "caution": "Some of these results are doubtful; see the notes after them.", "values": {"band_gap_by_evGW₀_in_eV": 8.72, "least_direct_gap_by_evGW₀_in_eV": 8.72}, "structure": {"cell": {"a": 9.58, "b": 9.855, "c": 7.018}, "sites": [["Cs", "4a", 0.0035, 0.1723, 0], ["Ge", "4a", 0.2275, 0.3891, 0.4876], ["B", "4a", 0.0411, 0.718, 0.9531], ["B", "4a", 0.1517, 0.5644, 0.1919], ["B", "4a", 0.1733, 0.509, 0.8612], ["O", "4a", 0.0744, 0.6741, 0.1477], ["O", "4a", 0.0932, 0.6159, 0.8129], ["O", "4a", 0.1043, 0.8507, 0.9147], ["O", "4a", 0.1095, 0.2625, 0.4307], ["O", "4a", 0.1856, 0.5459, 0.3802], ["O", "4a", 0.1997, 0.4767, 0.0523], ["O", "4a", 0.2356, 0.4222, 0.7346]], "relaxed_in": "r²SCAN", "starting_structure": "a measured one from the Crystallography Open Database"}, "notes_on_the_results": {"notes": ["Band gap by evGW₀: 8.72 eV, direct, at Γ. Other k-points, in another valley or along a flat band, lie so near an edge in energy that whether the gap is direct is too close to tell. Taken at face value, the valence band is 0.04 eV lower at a point near k = (0, 0, 0.33) than at Γ. Here k is in the reciprocal axes of the conventional cell.", "Between the two edge states r²SCAN gives a gap of 5.52 eV, one step of GW from it gives 8.32 and evGW₀ gives 8.72.", "One step keeps only the share Z of the correction, 0.80 at the top and 0.87 at the bottom, and iterating the levels restores part of the rest.", "Convergence: the first step is our DFT code's, extrapolated in its k-mesh and basis, with a remainder that is fitted to higher cutoffs in small cells. What the cycles add to it is VASP's, on 2 k-points with the screening cut off at 100 eV. The numerical error is about ±0.11 eV, its largest part from the first step's extrapolations."], "on_the_method": {"caveats": ["The numerical error is about ±0.11 eV, its largest part from the first step's extrapolations."], "uncertainty_of_the_calculation": {"band gap": "0.11 eV"}}}, "run_times": {"this_calculation": ["Our DFT code, G₀W₀@r²SCAN quasiparticle energies with their ground state, 2 runs (48 atoms): 92 s (2 k-points, 1,767 bands, 105 eV screening cutoff) and 1.8 min (4 k-points, 1,653 bands, 100 eV screening cutoff) on 16 vCPUs.", "Our DFT code, G₀W₀@r²SCAN quasiparticle energies with their ground state, 3 runs (48 atoms): from 2.1 min (2 k-points, 3,337 bands, 165 eV screening cutoff) to 5.8 min (2 k-points, 6,456 bands, 260 eV screening cutoff) on 60 vCPUs (AMD EPYC), summing to 11 min.", "Our DFT code, G₀W₀@r²SCAN quasiparticle energies with their ground state (48 atoms, 2 k-points, 1,653 bands, 100 eV screening cutoff): 3.5 min on 4 vCPUs (Intel Xeon).", "Our DFT code, r²SCAN single point with band energies (48 atoms, 16 k-points, bands at 4 k-points): 15 s on 16 vCPUs (AMD EPYC)."]}}